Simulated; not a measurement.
{"series": "A film of tetragonal (P4mm) PbZr₀.₅Ti₀.₅O₃ (001), 11 cation planes thick, at the polar bulk's lattice, between O-ended IrO₂(101) electrodes", "what_changes": "the film's endings", "about": "These values are gathered from the members' own records, and the series may have further members that aren't given here. A pair of members is compared in the methods that have both. The methods disagree on it if two put it in opposite orders, each by more than any stated margin, and it's otherwise too close to tell if one is within that margin. Signs are counted likewise. A percentage is null where the mean size is within the margin. Agreement between methods doesn't show that they're right.", "quantities": [{"quantity": "the electron barrier at the top electrode, with the polarisation pointing towards it, with HSE06's band edges, in eV", "methods_and_checks": ["Each is a shorted, periodic stack at 0 K, relaxed in r²SCAN+rVV10 in VASP from one domain, with interfaces that the learned potential PET-MAD proposed. The other methods are single points on that structure. The electrodes are strained onto the film, by amounts and in cells that can differ between members. An alloy is one ordered arrangement. A stack with an electrode of pure Fe, Co or Ni has collinear spin, and any other has no spin, even if it's magnetic. A barrier is the distance from the Fermi level to the film's band edge, extrapolated to its outermost cations along the straight line of the electrostatic potential at its middle's atoms, whose slope is the field. In a polar (001) fluorite that line is fitted with a tail from each face, which falls to 31% a plane, so its field is the one that the middle would have without the faces' distortions. The values with HSE06's edges are r²SCAN+rVV10's, moved by HSE06's shift of the edge in the film's bulk, so for one bulk their changes are r²SCAN+rVV10's own. These ideal interfaces miss our marks against measured ones, which are rough, oxidised and full of defects. Our 52 barriers with HSE06's edges are a mean of 0.6 eV (28%) off, counting three that we couldn't calculate as wholly wrong, and their changes between electrodes 0.47 eV (94%), with 71% of signs right. In GaN the Fermi level always came out too near the valence band, by up to 1.2 eV. In our own tests, HSE06 in the whole stack differed from its edges alone by a mean of 0.15 eV, and by up to 0.7 (25%). An electrode twice as thick moved two stacks' barriers by up to 0.07 eV (3%), and Quantum ESPRESSO matched VASP's PBEsol barriers to a mean of 0.01 eV (under 1%). Faces of nearly the same energy can have very different barriers, and the search can miss a lower one. Between HfO₂, Hf₀.₅Zr₀.₅O₂ and ZrO₂ on one electrode, beyond the usual shift between those films, 30% of the barriers differed by over 0.25 eV (14% of their mean), and the worst by 2.5 eV, which can reverse the change on switching. So such a difference may come from the face that was found, and not from the film or electrode."], "members": [{"member": "ending in (Zr,Ti)O₂", "note": "The film is reconstructed at both faces, which can move a barrier by several tenths of an eV. It has doubts on a distorted electrode.", "HSE06's edges on r²SCAN+rVV10's line-up": 1.17}, {"member": "ending in PbO", "note": "The film is reconstructed at the face that the polarisation points away from, which can move a barrier by several tenths of an eV. ", "HSE06's edges on r²SCAN+rVV10's line-up": 1.58}]}, {"quantity": "the electron barrier at the top electrode, with the polarisation pointing towards it, in eV", "methods_and_checks": ["Each is a shorted, periodic stack at 0 K, relaxed in r²SCAN+rVV10 in VASP from one domain, with interfaces that the learned potential PET-MAD proposed. The other methods are single points on that structure. The electrodes are strained onto the film, by amounts and in cells that can differ between members. An alloy is one ordered arrangement. A stack with an electrode of pure Fe, Co or Ni has collinear spin, and any other has no spin, even if it's magnetic. A barrier is the distance from the Fermi level to the film's band edge, extrapolated to its outermost cations along the straight line of the electrostatic potential at its middle's atoms, whose slope is the field. In a polar (001) fluorite that line is fitted with a tail from each face, which falls to 31% a plane, so its field is the one that the middle would have without the faces' distortions. These ideal interfaces miss our marks against measured ones, which are rough, oxidised and full of defects. Our 52 barriers with HSE06's edges are a mean of 0.6 eV (28%) off, counting three that we couldn't calculate as wholly wrong, and their changes between electrodes 0.47 eV (94%), with 71% of signs right. In GaN the Fermi level always came out too near the valence band, by up to 1.2 eV. In our own tests, HSE06 in the whole stack differed from its edges alone by a mean of 0.15 eV, and by up to 0.7 (25%). An electrode twice as thick moved two stacks' barriers by up to 0.07 eV (3%), and Quantum ESPRESSO matched VASP's PBEsol barriers to a mean of 0.01 eV (under 1%). Faces of nearly the same energy can have very different barriers, and the search can miss a lower one. Between HfO₂, Hf₀.₅Zr₀.₅O₂ and ZrO₂ on one electrode, beyond the usual shift between those films, 30% of the barriers differed by over 0.25 eV (14% of their mean), and the worst by 2.5 eV, which can reverse the change on switching. So such a difference may come from the face that was found, and not from the film or electrode."], "members": [{"member": "ending in (Zr,Ti)O₂", "note": "The film is reconstructed at both faces, which can move a barrier by several tenths of an eV. It has doubts on a distorted electrode.", "r²SCAN+rVV10": 0.86, "PBEsol": 0.57, "LDA": 0.52, "RPBE": 0.62, "TASK": 1.1}, {"member": "ending in PbO", "note": "The film is reconstructed at the face that the polarisation points away from, which can move a barrier by several tenths of an eV. ", "r²SCAN+rVV10": 1.28, "PBEsol": 1.01, "LDA": 0.97, "RPBE": 1.05, "TASK": 1.57}], "agreement": {"margin": 0.05, "all methods": {"on_each_member's_sign": {"agree": 2, "disagree": 0}, "on_each_pair's_order": {"agree": 1, "disagree": 0}}, "PBEsol against r²SCAN+rVV10": {"on_each_member's_sign": {"agree": 2, "disagree": 0}, "on_each_pair's_order": {"agree": 1, "disagree": 0}, "mean_difference": -0.28, "mean_absolute_difference_as_percent_of_the_mean_size": 26.2, "mean_absolute_difference_in_changes_between_members_as_percent_of_their_mean_size": 4.8}, "LDA against r²SCAN+rVV10": {"on_each_member's_sign": {"agree": 2, "disagree": 0}, "on_each_pair's_order": {"agree": 1, "disagree": 0}, "mean_difference": -0.325, "mean_absolute_difference_as_percent_of_the_mean_size": 30.4, "mean_absolute_difference_in_changes_between_members_as_percent_of_their_mean_size": 7.1}, "RPBE against r²SCAN+rVV10": {"on_each_member's_sign": {"agree": 2, "disagree": 0}, "on_each_pair's_order": {"agree": 1, "disagree": 0}, "mean_difference": -0.235, "mean_absolute_difference_as_percent_of_the_mean_size": 22.0, "mean_absolute_difference_in_changes_between_members_as_percent_of_their_mean_size": 2.4}, "TASK against r²SCAN+rVV10": {"on_each_member's_sign": {"agree": 2, "disagree": 0}, "on_each_pair's_order": {"agree": 1, "disagree": 0}, "mean_difference": 0.265, "mean_absolute_difference_as_percent_of_the_mean_size": 24.8, "mean_absolute_difference_in_changes_between_members_as_percent_of_their_mean_size": 11.9}}}, {"quantity": "the electron barrier at the top electrode, with the polarisation pointing away from it, with HSE06's band edges, in eV", "methods_and_checks": ["Each is a shorted, periodic stack at 0 K, relaxed in r²SCAN+rVV10 in VASP from one domain, with interfaces that the learned potential PET-MAD proposed. The other methods are single points on that structure. The electrodes are strained onto the film, by amounts and in cells that can differ between members. An alloy is one ordered arrangement. A stack with an electrode of pure Fe, Co or Ni has collinear spin, and any other has no spin, even if it's magnetic. A barrier is the distance from the Fermi level to the film's band edge, extrapolated to its outermost cations along the straight line of the electrostatic potential at its middle's atoms, whose slope is the field. In a polar (001) fluorite that line is fitted with a tail from each face, which falls to 31% a plane, so its field is the one that the middle would have without the faces' distortions. The values with HSE06's edges are r²SCAN+rVV10's, moved by HSE06's shift of the edge in the film's bulk, so for one bulk their changes are r²SCAN+rVV10's own. These ideal interfaces miss our marks against measured ones, which are rough, oxidised and full of defects. Our 52 barriers with HSE06's edges are a mean of 0.6 eV (28%) off, counting three that we couldn't calculate as wholly wrong, and their changes between electrodes 0.47 eV (94%), with 71% of signs right. In GaN the Fermi level always came out too near the valence band, by up to 1.2 eV. In our own tests, HSE06 in the whole stack differed from its edges alone by a mean of 0.15 eV, and by up to 0.7 (25%). An electrode twice as thick moved two stacks' barriers by up to 0.07 eV (3%), and Quantum ESPRESSO matched VASP's PBEsol barriers to a mean of 0.01 eV (under 1%). Faces of nearly the same energy can have very different barriers, and the search can miss a lower one. Between HfO₂, Hf₀.₅Zr₀.₅O₂ and ZrO₂ on one electrode, beyond the usual shift between those films, 30% of the barriers differed by over 0.25 eV (14% of their mean), and the worst by 2.5 eV, which can reverse the change on switching. So such a difference may come from the face that was found, and not from the film or electrode."], "members": [{"member": "ending in (Zr,Ti)O₂", "note": "The film is reconstructed at both faces, which can move a barrier by several tenths of an eV. It has doubts on a distorted electrode.", "HSE06's edges on r²SCAN+rVV10's line-up": 2.31}, {"member": "ending in PbO", "note": "The film is reconstructed at the face that the polarisation points away from, which can move a barrier by several tenths of an eV. ", "HSE06's edges on r²SCAN+rVV10's line-up": 2.05}]}, {"quantity": "the electron barrier at the top electrode, with the polarisation pointing away from it, in eV", "methods_and_checks": ["Each is a shorted, periodic stack at 0 K, relaxed in r²SCAN+rVV10 in VASP from one domain, with interfaces that the learned potential PET-MAD proposed. The other methods are single points on that structure. The electrodes are strained onto the film, by amounts and in cells that can differ between members. An alloy is one ordered arrangement. A stack with an electrode of pure Fe, Co or Ni has collinear spin, and any other has no spin, even if it's magnetic. A barrier is the distance from the Fermi level to the film's band edge, extrapolated to its outermost cations along the straight line of the electrostatic potential at its middle's atoms, whose slope is the field. In a polar (001) fluorite that line is fitted with a tail from each face, which falls to 31% a plane, so its field is the one that the middle would have without the faces' distortions. These ideal interfaces miss our marks against measured ones, which are rough, oxidised and full of defects. Our 52 barriers with HSE06's edges are a mean of 0.6 eV (28%) off, counting three that we couldn't calculate as wholly wrong, and their changes between electrodes 0.47 eV (94%), with 71% of signs right. In GaN the Fermi level always came out too near the valence band, by up to 1.2 eV. In our own tests, HSE06 in the whole stack differed from its edges alone by a mean of 0.15 eV, and by up to 0.7 (25%). An electrode twice as thick moved two stacks' barriers by up to 0.07 eV (3%), and Quantum ESPRESSO matched VASP's PBEsol barriers to a mean of 0.01 eV (under 1%). Faces of nearly the same energy can have very different barriers, and the search can miss a lower one. Between HfO₂, Hf₀.₅Zr₀.₅O₂ and ZrO₂ on one electrode, beyond the usual shift between those films, 30% of the barriers differed by over 0.25 eV (14% of their mean), and the worst by 2.5 eV, which can reverse the change on switching. So such a difference may come from the face that was found, and not from the film or electrode."], "members": [{"member": "ending in (Zr,Ti)O₂", "note": "The film is reconstructed at both faces, which can move a barrier by several tenths of an eV. It has doubts on a distorted electrode.", "r²SCAN+rVV10": 2.01, "PBEsol": 1.61, "LDA": 1.57, "RPBE": 1.69, "TASK": 2.41}, {"member": "ending in PbO", "note": "The film is reconstructed at the face that the polarisation points away from, which can move a barrier by several tenths of an eV. ", "r²SCAN+rVV10": 1.75, "PBEsol": 1.44, "LDA": 1.39, "RPBE": 1.5, "TASK": 2.17}], "agreement": {"margin": 0.05, "all methods": {"on_each_member's_sign": {"agree": 2, "disagree": 0}, "on_each_pair's_order": {"agree": 1, "disagree": 0}}, "PBEsol against r²SCAN+rVV10": {"on_each_member's_sign": {"agree": 2, "disagree": 0}, "on_each_pair's_order": {"agree": 1, "disagree": 0}, "mean_difference": -0.355, "mean_absolute_difference_as_percent_of_the_mean_size": 18.9, "mean_absolute_difference_in_changes_between_members_as_percent_of_their_mean_size": 34.6}, "LDA against r²SCAN+rVV10": {"on_each_member's_sign": {"agree": 2, "disagree": 0}, "on_each_pair's_order": {"agree": 1, "disagree": 0}, "mean_difference": -0.4, "mean_absolute_difference_as_percent_of_the_mean_size": 21.3, "mean_absolute_difference_in_changes_between_members_as_percent_of_their_mean_size": 30.8}, "RPBE against r²SCAN+rVV10": {"on_each_member's_sign": {"agree": 2, "disagree": 0}, "on_each_pair's_order": {"agree": 1, "disagree": 0}, "mean_difference": -0.285, "mean_absolute_difference_as_percent_of_the_mean_size": 15.2, "mean_absolute_difference_in_changes_between_members_as_percent_of_their_mean_size": 26.9}, "TASK against r²SCAN+rVV10": {"on_each_member's_sign": {"agree": 2, "disagree": 0}, "on_each_pair's_order": {"agree": 1, "disagree": 0}, "mean_difference": 0.41, "mean_absolute_difference_as_percent_of_the_mean_size": 21.8, "mean_absolute_difference_in_changes_between_members_as_percent_of_their_mean_size": 7.7}}}, {"quantity": "the upward polarisation in the film's middle, as a share of the bulk's at the same strain, after relaxing from the upward state", "methods_and_checks": ["Each is a shorted, periodic stack at 0 K, relaxed in r²SCAN+rVV10 in VASP from one domain, with interfaces that the learned potential PET-MAD proposed. The other methods are single points on that structure. The electrodes are strained onto the film, by amounts and in cells that can differ between members. An alloy is one ordered arrangement. A stack with an electrode of pure Fe, Co or Ni has collinear spin, and any other has no spin, even if it's magnetic. The barriers' changes on switching also miss our mark. Eight are a mean of 0.7 eV (130%) from measured ones, which is worse than guessing no change. SrRuO₃'s screening length on BaTiO₃ is 2.1 and 3.4 times two measured ones. An electrode twice as thick moved two stacks' changes by 0.05 eV (14 and 10%). Faces of nearly the same energy can have very different barriers, and the search can miss a lower one. Between HfO₂, Hf₀.₅Zr₀.₅O₂ and ZrO₂ on one electrode, beyond the usual shift between those films, 30% of the barriers differed by over 0.25 eV (14% of their mean), and the worst by 2.5 eV, which can reverse the change on switching. So such a difference may come from the face that was found, and not from the film or electrode."], "members": [{"member": "ending in (Zr,Ti)O₂", "note": "The film is reconstructed at both faces, which can move a barrier by several tenths of an eV. It has doubts on a distorted electrode.", "r²SCAN+rVV10": 0.72}, {"member": "ending in PbO", "note": "The film is reconstructed at the face that the polarisation points away from, which can move a barrier by several tenths of an eV. ", "r²SCAN+rVV10": 0.95}]}, {"quantity": "the top electrode's electron barrier with the polarisation pointing away from it, less that with it pointing towards it, in eV", "methods_and_checks": ["Each is a shorted, periodic stack at 0 K, relaxed in r²SCAN+rVV10 in VASP from one domain, with interfaces that the learned potential PET-MAD proposed. The other methods are single points on that structure. The electrodes are strained onto the film, by amounts and in cells that can differ between members. An alloy is one ordered arrangement. A stack with an electrode of pure Fe, Co or Ni has collinear spin, and any other has no spin, even if it's magnetic. A barrier is the distance from the Fermi level to the film's band edge, extrapolated to its outermost cations along the straight line of the electrostatic potential at its middle's atoms, whose slope is the field. In a polar (001) fluorite that line is fitted with a tail from each face, which falls to 31% a plane, so its field is the one that the middle would have without the faces' distortions. A cubic electrode on a perovskite starts from one registry in both polarities, and otherwise each polarity has its own lowest interfaces. A change in their bonding can outweigh the imperfect screening, and reverse the sign. The barriers' changes on switching also miss our mark. Eight are a mean of 0.7 eV (130%) from measured ones, which is worse than guessing no change. SrRuO₃'s screening length on BaTiO₃ is 2.1 and 3.4 times two measured ones. An electrode twice as thick moved two stacks' changes by 0.05 eV (14 and 10%). Faces of nearly the same energy can have very different barriers, and the search can miss a lower one. Between HfO₂, Hf₀.₅Zr₀.₅O₂ and ZrO₂ on one electrode, beyond the usual shift between those films, 30% of the barriers differed by over 0.25 eV (14% of their mean), and the worst by 2.5 eV, which can reverse the change on switching. So such a difference may come from the face that was found, and not from the film or electrode."], "members": [{"member": "ending in (Zr,Ti)O₂", "note": "The film is reconstructed at both faces, which can move a barrier by several tenths of an eV. It has doubts on a distorted electrode.", "r²SCAN+rVV10": 1.15, "PBEsol": 1.04, "LDA": 1.05, "RPBE": 1.08, "TASK": 1.31}, {"member": "ending in PbO", "note": "The film is reconstructed at the face that the polarisation points away from, which can move a barrier by several tenths of an eV. ", "r²SCAN+rVV10": 0.47, "PBEsol": 0.42, "LDA": 0.42, "RPBE": 0.44, "TASK": 0.6}], "agreement": {"margin": 0.05, "all methods": {"on_each_member's_sign": {"agree": 2, "disagree": 0}, "on_each_pair's_order": {"agree": 1, "disagree": 0}}, "PBEsol against r²SCAN+rVV10": {"on_each_member's_sign": {"agree": 2, "disagree": 0}, "on_each_pair's_order": {"agree": 1, "disagree": 0}, "mean_difference": -0.08, "mean_absolute_difference_as_percent_of_the_mean_size": 9.9, "mean_absolute_difference_in_changes_between_members_as_percent_of_their_mean_size": 8.8}, "LDA against r²SCAN+rVV10": {"on_each_member's_sign": {"agree": 2, "disagree": 0}, "on_each_pair's_order": {"agree": 1, "disagree": 0}, "mean_difference": -0.075, "mean_absolute_difference_as_percent_of_the_mean_size": 9.3, "mean_absolute_difference_in_changes_between_members_as_percent_of_their_mean_size": 7.4}, "RPBE against r²SCAN+rVV10": {"on_each_member's_sign": {"agree": 2, "disagree": 0}, "on_each_pair's_order": {"agree": 1, "disagree": 0}, "mean_difference": -0.05, "mean_absolute_difference_as_percent_of_the_mean_size": 6.2, "mean_absolute_difference_in_changes_between_members_as_percent_of_their_mean_size": 5.9}, "TASK against r²SCAN+rVV10": {"on_each_member's_sign": {"agree": 2, "disagree": 0}, "on_each_pair's_order": {"agree": 1, "disagree": 0}, "mean_difference": 0.145, "mean_absolute_difference_as_percent_of_the_mean_size": 17.9, "mean_absolute_difference_in_changes_between_members_as_percent_of_their_mean_size": 4.4}}}, {"quantity": "the top electrode's effective screening length, in Å", "methods_and_checks": ["Each is a shorted, periodic stack at 0 K, relaxed in r²SCAN+rVV10 in VASP from one domain, with interfaces that the learned potential PET-MAD proposed. The other methods are single points on that structure. The electrodes are strained onto the film, by amounts and in cells that can differ between members. An alloy is one ordered arrangement. A stack with an electrode of pure Fe, Co or Ni has collinear spin, and any other has no spin, even if it's magnetic. A barrier is the distance from the Fermi level to the film's band edge, extrapolated to its outermost cations along the straight line of the electrostatic potential at its middle's atoms, whose slope is the field. In a polar (001) fluorite that line is fitted with a tail from each face, which falls to 31% a plane, so its field is the one that the middle would have without the faces' distortions. The effective screening length is ε₀ times the barrier's change on switching, over the displacement field's. A cubic electrode on a perovskite starts from one registry in both polarities, and otherwise each polarity has its own lowest interfaces. A change in their bonding can outweigh the imperfect screening, and reverse the sign. The barriers' changes on switching also miss our mark. Eight are a mean of 0.7 eV (130%) from measured ones, which is worse than guessing no change. SrRuO₃'s screening length on BaTiO₃ is 2.1 and 3.4 times two measured ones. An electrode twice as thick moved two stacks' changes by 0.05 eV (14 and 10%). Faces of nearly the same energy can have very different barriers, and the search can miss a lower one. Between HfO₂, Hf₀.₅Zr₀.₅O₂ and ZrO₂ on one electrode, beyond the usual shift between those films, 30% of the barriers differed by over 0.25 eV (14% of their mean), and the worst by 2.5 eV, which can reverse the change on switching. So such a difference may come from the face that was found, and not from the film or electrode."], "members": [{"member": "ending in (Zr,Ti)O₂", "note": "The film is reconstructed at both faces, which can move a barrier by several tenths of an eV. It has doubts on a distorted electrode.", "r²SCAN+rVV10": 0.088}, {"member": "ending in PbO", "note": "The film is reconstructed at the face that the polarisation points away from, which can move a barrier by several tenths of an eV. ", "r²SCAN+rVV10": 0.026}]}, {"quantity": "the field along the polarisation, in MV/cm", "methods_and_checks": ["Each is a shorted, periodic stack at 0 K, relaxed in r²SCAN+rVV10 in VASP from one domain, with interfaces that the learned potential PET-MAD proposed. The other methods are single points on that structure. The electrodes are strained onto the film, by amounts and in cells that can differ between members. An alloy is one ordered arrangement. A stack with an electrode of pure Fe, Co or Ni has collinear spin, and any other has no spin, even if it's magnetic. A barrier is the distance from the Fermi level to the film's band edge, extrapolated to its outermost cations along the straight line of the electrostatic potential at its middle's atoms, whose slope is the field. In a polar (001) fluorite that line is fitted with a tail from each face, which falls to 31% a plane, so its field is the one that the middle would have without the faces' distortions. A cubic electrode on a perovskite starts from one registry in both polarities, and otherwise each polarity has its own lowest interfaces. A change in their bonding can outweigh the imperfect screening, and reverse the sign. The barriers' changes on switching also miss our mark. Eight are a mean of 0.7 eV (130%) from measured ones, which is worse than guessing no change. SrRuO₃'s screening length on BaTiO₃ is 2.1 and 3.4 times two measured ones. An electrode twice as thick moved two stacks' changes by 0.05 eV (14 and 10%). Faces of nearly the same energy can have very different barriers, and the search can miss a lower one. Between HfO₂, Hf₀.₅Zr₀.₅O₂ and ZrO₂ on one electrode, beyond the usual shift between those films, 30% of the barriers differed by over 0.25 eV (14% of their mean), and the worst by 2.5 eV, which can reverse the change on switching. So such a difference may come from the face that was found, and not from the film or electrode."], "members": [{"member": "ending in (Zr,Ti)O₂", "note": "The film is reconstructed at both faces, which can move a barrier by several tenths of an eV. It has doubts on a distorted electrode.", "r²SCAN+rVV10": -5.44, "PBEsol": -4.96, "LDA": -5.0, "RPBE": -5.11, "TASK": -6.23}, {"member": "ending in PbO", "note": "The film is reconstructed at the face that the polarisation points away from, which can move a barrier by several tenths of an eV. ", "r²SCAN+rVV10": -2.19, "PBEsol": -1.97, "LDA": -1.99, "RPBE": -2.08, "TASK": -2.82}], "agreement": {"margin": 0.3, "all methods": {"on_each_member's_sign": {"agree": 2, "disagree": 0}, "on_each_pair's_order": {"agree": 1, "disagree": 0}}, "PBEsol against r²SCAN+rVV10": {"on_each_member's_sign": {"agree": 2, "disagree": 0}, "on_each_pair's_order": {"agree": 1, "disagree": 0}, "mean_difference": 0.35, "mean_absolute_difference_as_percent_of_the_mean_size": 9.2, "mean_absolute_difference_in_changes_between_members_as_percent_of_their_mean_size": 8.0}, "LDA against r²SCAN+rVV10": {"on_each_member's_sign": {"agree": 2, "disagree": 0}, "on_each_pair's_order": {"agree": 1, "disagree": 0}, "mean_difference": 0.32, "mean_absolute_difference_as_percent_of_the_mean_size": 8.4, "mean_absolute_difference_in_changes_between_members_as_percent_of_their_mean_size": 7.4}, "RPBE against r²SCAN+rVV10": {"on_each_member's_sign": {"agree": 2, "disagree": 0}, "on_each_pair's_order": {"agree": 1, "disagree": 0}, "mean_difference": 0.22, "mean_absolute_difference_as_percent_of_the_mean_size": 5.8, "mean_absolute_difference_in_changes_between_members_as_percent_of_their_mean_size": 6.8}, "TASK against r²SCAN+rVV10": {"on_each_member's_sign": {"agree": 2, "disagree": 0}, "on_each_pair's_order": {"agree": 1, "disagree": 0}, "mean_difference": -0.71, "mean_absolute_difference_as_percent_of_the_mean_size": 18.6, "mean_absolute_difference_in_changes_between_members_as_percent_of_their_mean_size": 4.9}}}]}